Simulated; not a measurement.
{"material": "amorphous Ge₃₁Se₅₂Te₁₇", "family": "infrared chalcogenide glasses", "design": {"base": "Se", "second": "Te", "second_percent": 17, "third": "Ge", "third_percent": 31, "fourth": null, "fourth_percent": 0}, "nominal_atomic_percent": {"Ge": 31.0, "Se": 52.0, "Te": 17.0}, "method": "One cell of this glass, which learned potentials quenched from the melt and DFT then relaxed. One cell's values scatter about the glass's. The melts were cooled under a load, which was chosen to bring six trial glasses near their measured densities. So fast a quench leaves more disorder than a real glass has, and the composition may really crystallise or unmix. VASP then calculated the cells in r²SCAN+rVV10 at one k-point, without spin. A cell counts as relaxed if no force is over 0.15 eV/Å. A learned potential proposes how the ions follow a strain or a field, and directions in which it slides are pinned. That can leave one cell's modulus a fifth too high. The moduli are Voigt's averages, an upper bound. Neighbours are counted within 0.4 Å of the sum of their covalent radii but not across four-membered rings, and their means are over the atoms. The mean bond length averages each kind of bond's median. The formation energy is from the elements' crystals and molecules, whose runs had their own cutoff and k-meshes, with no correction. The electrons' responses are plain r²SCAN's. The spectrum is of independent electrons on a finer mesh, with the empty bands raised by HSE06's shift. Tauc's line is fitted where α is 100,000 to 400,000 per cm. The index is at 1550 nm, from that spectrum alone. The index leaves out the defects' absorption, below the Tauc gap or under 0.25 eV in r²SCAN. A nearly gapless cell's index can be a fifth from the others'.", "check_against_measurements": {"summary": "Against measurements on chalcogenide films and glasses, this method's mean error, and its root-mean-square error in a change, were: density 3% low and 4% (32 cases, and 1 with no value); Young's modulus 14% low and 20% (32 cases); index 7% high and 11% (18 cases); dielectric constant κ 4% high and 24% (8 cases, and 2 with no value); Tauc gap 22% low and 29% (27 cases). Over amorphous materials of all sorts, they were 1% high and 2% for 50 bond lengths, and 1% high and 13% for 53 coordination numbers. Between like materials the Tauc gap did no better than predicting no change. There were too few cases to judge dielectric constant κ. No formation energy or thermal conductivity was compared.", "properties": {"density": {"bar": "met", "least_change_taken_as_resolved": "10%"}, "Young's modulus": {"bar": "missed, with an error in a change of 20%, against a bar of 13% and 44% for predicting no change", "least_change_taken_as_resolved": "22%"}, "refractive index": {"bar": "missed, with an error in a change of 11%, against a bar of 3.5% and 22% for predicting no change", "least_change_taken_as_resolved": "13%"}, "mean bond length": {"bar": "missed, with an error in a change of 2.7% among films, against a bar of 2% and 22% for predicting no change", "least_change_taken_as_resolved": "4%"}, "mean coordination number": {"bar": "missed, with an error in a change of 13% (15% among films), against a bar of 10% and 69% for predicting no change", "least_change_taken_as_resolved": "17%"}}, "failed": {"Tauc gap, between like materials": "an error in a change of 29%, against a bar of 9% and 24% for predicting no change"}}, "atoms_in_the_cell": {"Ge": 31, "Se": 52, "Te": 17}, "density_g_per_cm3": 4.428, "youngs_modulus_gpa": 15.476, "mean_coordination": 2.62, "mean_bond_length_angstrom": 2.441, "formation_energy_ev_per_atom": -0.137, "bulk_modulus_gpa": 11.38, "shear_modulus_gpa": 6.077, "failures": [], "structure_from_the_learned_potential": {"cubic_cell_side_angstrom": 14.655, "positions_angstrom": {"Ge": [[4.329, 1.14, 12.791], [9.775, 3.74, 6.994], [10.095, 10.454, 10.475], [1.484, 8.881, 11.786], [3.553, 12.775, 11.073], [8.063, 10.324, 7.313], [0.349, 13.759, 1.681], [1.386, 1.647, 9.401], [6.961, 3.107, 14.025], [12.682, 5.215, 1.133], [0.97, 4.75, 3.005], [4.989, 0.686, 6.834], [5.29, 11.894, 8.863], [9.618, 5.474, 0.102], [10.286, 7.163, 8.825], [12.66, 0.158, 13.926], [10.517, 0.8, 5.995], [6.959, 9.325, 1.409], [1.979, 11.511, 4.067], [1.66, 6.137, 5.583], [12.33, 12.649, 2.104], [13.114, 9.947, 12.218], [0.247, 9.371, 5.543], [9.974, 7.544, 1.36], [8.917, 10.359, 14.064], [13.372, 0.448, 10.523], [3.868, 4.244, 8.341], [10.188, 12.621, 4.84], [3.893, 6.45, 11.134], [2.623, 2.446, 5.149], [9.677, 3.488, 1.622]], "Se": [[2.756, 4.447, 10.422], [2.648, 0.401, 6.367], [2.996, 8.325, 10.03], [0.059, 14.323, 8.785], [1.032, 2.386, 3.409], [8.217, 3.281, 3.495], [9.719, 0.09, 3.86], [5.455, 2.486, 8.324], [14.199, 7.624, 11.984], [11.722, 5.562, 13.645], [3.716, 6.561, 13.49], [8.688, 1.631, 7.285], [14.622, 2.296, 11.28], [8.284, 8.058, 2.93], [0.491, 11.71, 5.919], [7.257, 8.677, 13.792], [11.295, 1.064, 9.556], [2.486, 13.298, 2.542], [14.19, 5.741, 4.642], [7.843, 5.189, 13.256], [10.926, 13.844, 0.628], [9.396, 8.208, 10.788], [6.373, 2.067, 12.004], [4.716, 8.986, 2.082], [11.247, 11.033, 3.403], [0.612, 11.017, 11.384], [10.922, 9.327, 0.099], [6.415, 13.72, 7.792], [3.046, 5.771, 3.675], [4.786, 3.132, 4.457], [5.092, 3.223, 0.881], [0.162, 0.862, 0.114], [1.738, 8.021, 6.954], [12.971, 13.375, 12.104], [13.519, 14.156, 3.486], [5.805, 12.085, 11.167], [8.55, 1.729, 0.462], [9.012, 11.819, 8.835], [6.102, 6.184, 10.24], [5.848, 1.031, 4.654], [14.069, 11.766, 0.765], [12.329, 10.529, 9.906], [2.929, 12.01, 8.898], [11.705, 2.212, 13.188], [9.412, 11.835, 12.325], [1.84, 4.033, 6.933], [3.527, 0.476, 10.642], [7.824, 11.542, 1.178], [11.856, 6.878, 2.659], [11.463, 13.387, 6.683], [0.393, 5.415, 0.828], [5.882, 9.746, 8.03]], "Te": [[12.805, 7.124, 8.128], [12.379, 8.903, 6.024], [2.363, 12.386, 13.329], [3.131, 9.101, 13.788], [4.651, 13.787, 14.373], [12.131, 2.863, 2.095], [9.93, 1.208, 11.711], [5.283, 6.377, 7.858], [3.122, 3.146, 13.935], [12.083, 2.841, 6.167], [5.049, 9.02, 4.619], [9.593, 4.732, 9.388], [1.107, 9.271, 3.093], [9.116, 8.06, 6.676], [7.897, 11.453, 5.007], [8.51, 5.169, 5.158], [4.391, 11.632, 5.016]]}}, "structure_relaxed_by_dft": {"cubic_cell_side_angstrom": 14.732, "positions_angstrom": {"Ge": [[4.317, 1.176, 13.191], [9.716, 3.682, 6.968], [10.392, 10.252, 10.618], [1.604, 8.979, 12.331], [3.679, 13.211, 11.186], [8.209, 10.285, 7.552], [0.427, 13.941, 1.729], [1.293, 1.73, 9.172], [7.077, 3.172, 14.046], [12.79, 5.3, 1.125], [0.865, 4.811, 3.177], [4.988, 0.754, 6.771], [5.434, 12.293, 8.868], [9.758, 5.464, 14.701], [10.219, 7.002, 8.857], [12.881, 0.294, 13.906], [10.427, 0.785, 5.839], [6.932, 9.233, 1.26], [1.952, 11.523, 4.062], [1.529, 6.203, 5.806], [12.431, 12.793, 2.013], [13.352, 10.407, 12.786], [0.059, 9.457, 5.546], [10.01, 7.535, 1.255], [9.002, 10.37, 14.073], [13.336, 0.526, 10.343], [3.854, 4.077, 8.527], [10.201, 12.619, 4.745], [3.771, 6.418, 11.193], [2.522, 2.544, 5.275], [9.821, 3.476, 1.505]], "Se": [[3.063, 4.161, 10.745], [2.657, 0.409, 6.291], [2.087, 7.801, 10.308], [0.011, 14.459, 8.627], [0.906, 2.444, 3.565], [8.339, 3.228, 3.376], [9.503, 14.694, 3.787], [5.27, 2.164, 8.634], [14.475, 8.195, 13.468], [11.924, 5.67, 13.685], [4.143, 6.671, 13.483], [8.635, 1.569, 7.204], [14.406, 2.592, 10.774], [8.264, 7.995, 2.802], [0.484, 11.765, 5.953], [7.438, 8.59, 13.747], [11.122, 0.81, 9.554], [2.534, 13.383, 2.624], [14.146, 5.727, 4.847], [8.076, 5.128, 13.097], [11.108, 14.026, 0.491], [9.443, 8.077, 10.851], [6.209, 2.176, 12.113], [4.652, 8.955, 1.881], [11.251, 11.137, 3.206], [0.851, 11.126, 11.681], [11.019, 9.36, 0.061], [6.35, 13.6, 7.082], [2.896, 5.915, 3.863], [4.643, 3.456, 4.665], [5.455, 3.415, 1.071], [0.276, 0.988, 0.161], [1.622, 8.227, 6.966], [13.359, 13.622, 12.069], [13.581, 14.264, 3.487], [6.044, 13.085, 11.031], [8.691, 1.721, 0.3], [9.787, 11.56, 8.698], [5.901, 6.596, 10.119], [5.823, 1.413, 4.665], [14.249, 11.988, 0.709], [12.692, 10.187, 10.375], [3.069, 12.32, 9.053], [11.836, 2.286, 13.093], [9.48, 11.755, 12.256], [1.749, 4.041, 7.175], [2.723, 0.659, 11.469], [7.78, 11.479, 1.074], [11.833, 6.873, 2.669], [11.51, 13.502, 6.51], [0.429, 5.554, 0.987], [6.057, 10.027, 8.502]], "Te": [[12.699, 7.012, 8.037], [12.275, 8.931, 6.051], [2.833, 12.311, 13.497], [3.975, 9.313, 13.391], [5.192, 13.786, 14.385], [12.294, 2.901, 1.979], [9.998, 1.078, 11.858], [5.056, 6.235, 7.765], [3.248, 3.091, 14.584], [11.986, 2.831, 6.006], [4.974, 8.819, 4.449], [9.612, 4.561, 9.406], [0.873, 9.374, 3.067], [8.938, 7.921, 6.791], [8.079, 11.173, 5.117], [8.46, 5.098, 5.103], [4.408, 11.425, 4.96]]}}, "run_times": ["melt and quench on a learned NEP in LAMMPS, and an anneal on PET-MAD-S 1.6, 6 runs (100 atoms): 900 to 1,149 s each on 4 vCPUs (AMD EPYC).", "r²SCAN+rVV10 relaxation in VASP, 6 runs (100 atoms): 387 to 1,464 s each on 16 vCPUs (AMD EPYC, Intel Xeon).", "r²SCAN response to a field in VASP, 4 runs (100 atoms): 1,895 to 2,619 s each on 16 vCPUs (AMD EPYC, Intel Xeon).", "r²SCAN+rVV10 force constants in VASP, 4 runs (100 atoms): 375 to 972 s each on 16 vCPUs (AMD EPYC, Intel Xeon).", "r²SCAN+rVV10 elastic constants in VASP, 6 runs (100 atoms): 703 to 1,572 s each on 16 vCPUs (AMD EPYC, Intel Xeon).", "HSE06 levels in VASP, 4 runs (100 atoms): 200 to 372 s each on 16 vCPUs (AMD EPYC, Intel Xeon).", "r²SCAN optical spectrum in VASP, 4 runs (100 atoms): 426 to 1,044 s each on 16 vCPUs (AMD EPYC, Intel Xeon)."]}